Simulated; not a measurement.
{"formula": "LiMn(PO4)(OH)", "space_group": "P-1", "property": "effective masses", "method": {"name": "r²SCAN+U without spin–orbit coupling or phonons, as the bare bands' conductivity masses, averaged over each edge's carriers at 300 K", "program": "The DFT code and BoltzTraP2 26.3.1"}, "notes": ["A carrier's mass is the harmonic mean over directions.", "The distance to the next band is the least at one k-point, among the states within 0.1 eV of the edge.", "The moments are held in their order, which a real crystal may have lost at 300 K. Another order, even of nearly the same energy, can halve or double a heavy mass.", "Values are capped at 50 mₑ. A heavier mass is only rough, and the interpolation's noise can make it far too light.", "These masses can depend strongly on the U, and with the same U two codes differed by a quarter in one of our tests. Real carriers in such a crystal may hop as small polarons, which are left out.", "The remaining notes are on the crystal's structure and ground state.", "In our tests on oxides, the gap in r²SCAN with a U missed measured ones by 0.5 eV on average, and was about as often too wide as too narrow.", "r²SCAN+U can choose the wrong magnetic order, or give one to a crystal that really has none."], "caution": "Some of these results are doubtful; see the notes after them.", "structure": {"cell": {"a": 5.116, "b": 5.469, "c": 7.145, "alpha": 106.31, "beta": 108.09, "gamma": 101.35}, "sites": [["Li", "2i", 0.2496, 0.6146, 0.1771], ["Mn", "1a", 0, 0, 0], ["Mn", "1b", 0, 0, 0.5], ["H", "2i", 0.3583, 0.0808, 0.3468], ["P", "2i", 0.3284, 0.6247, 0.7652], ["O", "2i", 0.1219, 0.6407, 0.8805], ["O", "2i", 0.1553, 0.9613, 0.2768], ["O", "2i", 0.2847, 0.7674, 0.6087], ["O", "2i", 0.3148, 0.3287, 0.6614], ["O", "2i", 0.3561, 0.2528, 0.0658]], "relaxed_in": "r²SCAN+U (U = 1.7 eV on Mn)", "starting_structure": "a calculated one from the Materials Project"}, "values": {"electron_mass_mₑ": 2.1, "electron_masses_by_direction_mₑ": {"at 20° from [111]": 1.2, "at 14° from c": 1.6, "at 5° from [1−10]": "over 50"}, "electron_density_of_states_mass_mₑ": 3.2, "effective_density_of_conduction_states_at_300_K_per_cm3": 1.4e+20, "distance_to_the_next_conduction_band_of_its_spin_eV": 1.14, "hole_mass_mₑ": 6.6, "hole_masses_by_direction_mₑ": {"at 21° from [10−1]": 4.0, "at 16° from [1−11]": 7.0, "at 28° from [110]": 16}, "hole_density_of_states_mass_mₑ": 8.7, "effective_density_of_valence_states_at_300_K_per_cm3": 6.4e+20, "distance_to_the_next_valence_band_of_its_spin_eV": 0.22}, "ground_state": {"method": "r²SCAN+U", "program": "dft", "energy_above_hull_meV_per_atom": 0, "magnetic_order": "antiferromagnetic"}, "notes_on_the_results": {"notes": ["Electrons: 1.21 mₑ at 20° from [111], 1.60 at 14° from c and 150 at 5° from [1−10], with a harmonic mean of 2.06. Their density-of-states mass, with all bands and valleys, is 3.17 mₑ. At the edge's own wavevector, the next band of its spin lies 1.37 eV higher. Among the states within 0.1 eV of the edge, that vertical distance falls to about 1.14 eV.", "The gap of these bands, 1.11 eV, is well under HSE06's, 2.63, but HSE06 can overstate the gaps of such compounds, so either may be the nearer.", "The magnetic cell is twice as large as the crystal's primitive cell. That folds the bands, so the next band can be the same one, brought from another wavevector."], "on_the_method": {"known_error": "We have no test on magnets or on bands as narrow as its holes', whose masses depend strongly on the functional and the U, and whose real carriers often hop as small polarons."}}, "run_times": {"this_property": ["r²SCAN+U single point with band energies, 6 runs (36 atoms, 120 k-points, spin-polarised): from 56 s (bands at 1 k-point) to 3.0 min (bands at 320 k-points) on 16 vCPUs, summing to 10 min.", "BoltzTraP2, band interpolation and Boltzmann transport (36 atoms, 6 bands, 506 irreducible k-points): 7 s on 4 vCPUs (Intel Xeon).", "Together these used 2.7 vCPU-hours."]}}